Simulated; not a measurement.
{"material": "amorphous Al₅₁Mg₂₉Y₂₀ oxynitride with 23% N", "nominal_atomic_percent": {"Al": 23.02, "Mg": 13.09, "N": 12.62, "O": 42.24, "Y": 9.03}, "how_its_cells_were_made": "The learned potential PET-MAD-S 1.6 cooled 6 melts of about 103 atoms (starting temperature 3600 to 4000 K) at 80 to 250 K/ps, with its pressure corrected to DFT's, to 45% of their starting temperature, and then to 300 K in a few ps. VASP, in r²SCAN+rVV10 without spin, then relaxed each glass's atoms and volume at 0 K. Springs kept the hot anions from pairing. So fast a quench leaves more disorder than a real glass has, and the composition may really crystallise or unmix.", "cell": "Number 4 of 6. One cell's values scatter about the glass's.", "atoms_in_the_cell": {"Al": 24, "Mg": 14, "N": 13, "O": 44, "Y": 9}, "structure": {"method": "A learned potential's quench, last relaxed in r²SCAN+rVV10 by our DFT code.", "cubic_cell_side_angstrom": 10.85, "positions_angstrom": {"Al": [[7.96, 7.36, 8.97], [8.31, 1.67, 7.32], [5.12, 0.22, 4.05], [3.94, 0.26, 6.26], [9.83, 9.96, 3.5], [8.33, 0.46, 0.89], [0.12, 3.3, 6.65], [9.21, 10.28, 5.91], [2.87, 6.75, 2.79], [1.7, 4.02, 10.3], [8.48, 4.13, 5.19], [6.42, 9.75, 7.2], [8.79, 8.24, 1.15], [6.02, 2.97, 3.71], [10.42, 5.61, 9.18], [2.75, 2.39, 7.98], [4.2, 9.08, 1.34], [2.67, 6.78, 10.62], [6.2, 2.28, 0.93], [6.76, 6.8, 6.21], [0.26, 6.12, 1.36], [9.87, 6.26, 6.68], [0.08, 1.84, 0.87], [7.33, 4.39, 9.74]], "Mg": [[3.36, 3.92, 2.34], [4.42, 8.64, 4.8], [3.17, 2.82, 5.15], [9.58, 2.56, 9.47], [1.02, 0.54, 7.19], [9.16, 6.68, 3.86], [6.39, 9.48, 10.21], [3.04, 1.35, 0.18], [6.01, 1.15, 9.23], [4.67, 5.82, 4.71], [4.31, 3.85, 10.21], [0.39, 4.21, 3.4], [8.47, 1.71, 3.62], [8.62, 3.87, 1.85]], "N": [[2.76, 7.84, 1.34], [8.26, 5.82, 5.79], [9.83, 0.6, 4.6], [8.8, 9.93, 1.99], [5.43, 10.17, 5.71], [6.74, 7.93, 7.69], [4.87, 9.63, 2.95], [7.74, 7.2, 2.23], [1.68, 2.4, 6.48], [8.04, 10.72, 7.28], [9.67, 7.12, 8.36], [2.56, 10.01, 6.69], [0.99, 5.74, 10.48]], "O": [[9.1, 4.49, 9.73], [4.33, 5.69, 2.76], [10.76, 4.86, 7.54], [3.01, 7.32, 4.49], [3.15, 7.56, 9.1], [4.35, 1.88, 7.21], [3.4, 10.27, 0.32], [2.8, 3.88, 8.88], [0.93, 9.48, 9.8], [9.88, 5.31, 2.38], [10.76, 6.88, 5.31], [4.94, 2.07, 10.53], [10.03, 2.05, 7.6], [6.83, 0.38, 0.03], [3.59, 0.99, 4.6], [5.12, 2.86, 2.24], [5.73, 4.34, 8.9], [2.79, 3.33, 0.62], [6.49, 1.31, 3.99], [7.03, 6.2, 9.9], [10.49, 7.77, 1.17], [0.37, 2.94, 10.41], [6.89, 4.01, 0.57], [8.26, 8.64, 10.26], [9.7, 0.93, 10.73], [5.96, 7.38, 4.74], [5.39, 10.22, 8.64], [7.71, 2.84, 6.13], [7.53, 2.44, 8.77], [0.74, 9.62, 3.46], [1.55, 5.63, 2.51], [4.13, 5.72, 10.7], [1.37, 0.85, 1.5], [7.82, 1.94, 1.71], [8.88, 8.94, 4.69], [5.31, 5.73, 6.63], [10.33, 2.56, 2.38], [2.07, 3.19, 3.63], [5.45, 8.22, 0.4], [4.92, 3.76, 4.87], [10.2, 3.74, 5.1], [7.65, 3.74, 3.66], [10.66, 9.8, 6.83], [2.32, 1.07, 9.04]], "Y": [[1.27, 8.56, 5.41], [5.02, 6.52, 8.72], [9.95, 9.42, 8.87], [3.02, 9.75, 8.96], [5.8, 3.56, 6.94], [5.99, 6.21, 1.2], [6.99, 8.88, 3.39], [1.1, 1.23, 3.74], [1.22, 9.48, 1.11]]}}, "density": {"method": "The volume that VASP's r²SCAN+rVV10 gave after the learned potential's quench.", "known_error": "It was 4% from the measured density (root mean square) in 45 oxide glasses and dense films.", "g_per_cm3": 3.48}, "thermal_conductivity": {"method": "Calculated by the harmonic theory of Allen and Feldman, in r²SCAN+rVV10 without spin, by our plane-wave PAW DFT code. That relaxed the cell's atoms again at its volume, to 0.003 eV/Å, and found its force constants by perturbation theory, at 500 eV and Γ. They were interpolated to 4×4×4 wavevectors, with the long-ranged forces of the Born charges. A mode's diffusivity sums its couplings to the others by the heat flux, and we gave that sum's delta function a Gaussian's standard deviation of 1.3 meV, which is four spacings of the lower half of the modes. The modes have Bose–Einstein statistics, and the structure is frozen at every temperature. Anharmonicity, the long free paths of sound waves, any electrons' heat and a film's interfaces are left out.", "known_error": "It usually reads low, and it failed its check on films. For about 55 bulk oxide glasses at room temperature, it gave a median 0.8 of the measured value, and 0.65 to 1.1 for eight in ten. About a quarter of those were measured as diffusivities, which we multiplied by our own heat capacities. For 19 oxide and nitride films the median was 0.8 too, but that range was 0.5 to 1.6, and it predicted the changes between one laboratory's films no better than assuming none. In–Zn and In–Ga–Zn oxides read 0.45 to 0.75, and no oxide of Hf or Zr could be checked. Other temperatures are nearly unchecked, and the cold values can be much lower still, as Si₃N₄'s was at 100 K.", "at_300_k_w_per_m_k": 1.11, "along_x_y_and_z_at_300_k_w_per_m_k": [1.09, 1.09, 1.14], "by_temperature_w_per_m_k": {"100 K": 0.471, "150 K": 0.712, "200 K": 0.89, "250 K": 1.02, "300 K": 1.11, "400 K": 1.22, "500 K": 1.28, "600 K": 1.32}}, "dielectric_response": {"method": "Perturbation theory in r²SCAN+rVV10 by our DFT code, on a shifted 2×2×2 mesh, with the ions' part from the harmonic modes at Γ. One soft mode can dominate that part in a cell.", "known_error": "These weren't themselves checked against measurements. In 356 oxide cells both constants were a median 2% above those of a method in VASP, whose static constant erred by about 25% against measured oxides. That one was 1.6 to 1.8 times too high for five of nine films with much La or Zr, and only 0.4 to 0.6 of the four highest measured constants, those of Nb₂O₅, SrTa₂O₆, LaLuO₃ and a bismuth borate.", "electronic_dielectric_constant": 3.39, "static_dielectric_constant": 10.7, "mean_born_charges_e": {"Al": 2.5, "Mg": 2.02, "N": -2.33, "O": -2.04, "Y": 3.53}}, "notes_on_the_results": {"remarks": ["1 of the 6 melts showed Bragg peaks at first, and ended amorphous only when cooled again, faster."]}, "run_times": ["r²SCAN+rVV10 relaxation, perturbation theory with a field and Allen–Feldman sums in our DFT code (104 atoms): 469 s on 16 vCPUs (AMD EPYC)."]}